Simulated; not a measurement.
{"formula": "NdNi2Ge2", "space_group": "I4/mmm", "property": "orbital make-up of the electronic states", "method": {"name": "r²SCAN, with Löwdin's projections of the states", "program": "our DFT code", "known_error": "In our tests on 61 crystals, our DFT code and VASP agreed within 0.05 eV on a centre and 1 point on a share nine times in ten, but another choice of orbitals often changes a share by 10 to 60% of itself, and typically moves a centre by 0.1 eV, or by 0.3 for an early metal's d and 0.7 for a metal's p."}, "notes": ["Our DFT code projects the states on free atoms' orbitals, made orthogonal by Löwdin's method, and our own script averages over energy, so counts and shares are approximate.", "A shell's centre is the mean energy of the middle 80% of its filled states, over all its element's atoms, and its marks are the means around their 10% and 90% points. Its count includes its share of the bonds, so a formally empty shell has one too.", "Energies are from the Fermi level, and states are counted down to −12 eV, or −17 for Nd 5d, Ge 4s and Ge 4p. A shell may have gaps between its marks, so its centre is a mean and needn't be a level. Weight in a distant band can pull a mark far out, and the centre too.", "Densities of states are of both spins, and are converged to about 5%, except beside narrow peaks and in dips. Those at the Fermi level are averaged over about 0.1 eV, so beside a steep edge they take in its tail.", "The rest of the states lies in shells that aren't named, such as most elements' outer s, or in no orbital, as between the atoms. Most metals' empty p shells aren't projected on, so their neighbours' counts and shares take in part of that weight.", "The d shell of Nd is wide enough to take in part of the neighbours' states, so its weight in the filled states and at the Fermi level can be too high.", "The remaining notes are on the crystal's structure and ground state.", "Nd is calculated as trivalent, with its 4f electrons held in the core, so their moment and levels are left out. Its PAW file is pslibrary's, regenerated with an added f projector that was set by agreement with VASP."], "values": {"filled_shells": {"Nd 5d": {"electrons_per_atom": 2.3, "centre_eV": -2.62, "lower_mark_eV": -8.1, "upper_mark_eV": -0.3}, "Ni 3d": {"electrons_per_atom": 8.9, "centre_eV": -1.96, "lower_mark_eV": -3.4, "upper_mark_eV": -0.7}, "Ge 4s": {"electrons_per_atom": 1.4, "centre_eV": -9.16, "lower_mark_eV": -10.6, "upper_mark_eV": -5.1}, "Ge 4p": {"electrons_per_atom": 3.0, "centre_eV": -3.32, "lower_mark_eV": -5.8, "upper_mark_eV": -0.9}}, "states_at_the_fermi_level_per_eV_per_atom": 0.66, "mean_states_per_eV_per_atom_in_ranges_from_the_fermi_level": {"−1.5 to 0 eV": 0.87, "−0.3 to 0 eV": 0.88, "0 to 0.3 eV": 0.52, "0 to 1.5 eV": 0.34}, "shares_at_the_fermi_level_percent": {"Ni 3d": 50, "Nd 5d": 22, "Ge 4p": 21, "Ge 4s": 2, "the rest": 4}, "states_at_the_fermi_level_per_eV_per_atom_of_its_element": {"Nd 5d": 0.74, "Ni 3d": 0.83, "Ge 4s": 0.041, "Ge 4p": 0.34}}, "structure": {"cell": {"a": 4.118, "c": 9.827}, "sites": [["Nd", "2a", 0, 0, 0], ["Ni", "4d", 0, 0.5, 0.25], ["Ge", "4e", 0, 0, 0.3669]], "relaxed_in": "r²SCAN", "starting_structure": "a calculated one from the Materials Project"}, "ground_state": {"method": "r²SCAN", "program": "our DFT code", "energy_above_hull_meV_per_atom": 0, "magnetic_order_without_4f_moments": "none"}, "notes_on_the_results": {"notes": ["Within 1.5 eV of the Fermi level the density of states, per eV and atom and averaged over about 0.1 eV, is highest (2.38) at the lower end of that range. Within 1.5 eV of the Fermi level it is lowest (0.15) at the upper end of that range."]}, "run_times": {"this_property": ["Our DFT code, r²SCAN single point with density of states (5 atoms, 9×9×9 k-mesh, 17×17×17 k-mesh for the density of states): 24 s on 4 vCPUs (AMD EPYC)."]}}